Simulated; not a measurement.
{"material": "amorphous B₆₁H₃₃C₆ at 1.911 g/cm³", "family": "covalent amorphous films", "design": {"base": "B", "second": "H", "second_percent": 33, "third": "C", "third_percent": 6, "fourth": null, "fourth_percent": 0, "packing": 92}, "nominal_atomic_percent": {"B": 61.0, "C": 6.0, "H": 33.0}, "method": "Learned potentials (NEPs) cooled 6 melts of about 130 atoms (starting temperature 2200 to 2500 K) at 19 to 86 K/ps, at the design's density. Of several coolings of each, the amorphous one of lowest energy was annealed by the learned potential PET-MAD. The amorphous ones were 6 from NEP89. r²SCAN+rVV10 then relaxed each glass's atoms at 0 K. Springs hindered gas molecules from forming while it was hot, and where there is Si they also hinder any O from bonding to C or H. The density is an input. So fast a quench leaves far more dangling bonds than a real film has, and the composition may really crystallise or unmix. VASP then calculated the cells in r²SCAN+rVV10 at one k-point, without spin. A cell counts as relaxed if no force is over 0.15 eV/Å. A learned potential proposes how the ions follow a strain or a field, and directions in which it slides are pinned. That can leave one cell's modulus a fifth too high. The moduli are Voigt's averages, an upper bound. Neighbours are counted within 0.4 Å of the sum of their covalent radii but not across four-membered rings, and their means are over the atoms other than hydrogen. The mean bond length averages each kind of bond's median, and leaves out bonds to hydrogen. The formation energy is from the elements' crystals and molecules, whose runs had their own cutoff and k-meshes, with no correction. The electrons' responses are plain r²SCAN's. The spectrum is of independent electrons on a finer mesh, with the empty bands raised by HSE06's shift. The index is at 633 nm, from ε∞ in a finite field, with that spectrum's dispersion. A defect's absorption can pull a cell's index below √ε∞.", "check_against_measurements": {"summary": "Against measurements on deposited films, at their measured densities, this method's mean error, and its root-mean-square error in a change, were: Young's modulus 15% high and 31% (9 cases, and 4 with no value); index 31% high and 76% (10 cases, and 7 with no value); dielectric constant κ 4% low and 23% (13 cases, and 1 with no value). Over amorphous materials of all sorts, they were 1% high and 2% for 50 bond lengths, and 1% high and 13% for 53 coordination numbers. The index did no better than predicting no change. No formation energy or thermal conductivity was compared.", "properties": {"Young's modulus": {"bar": "missed, with an error in a change of 31%, against a bar of 22% and 143% for predicting no change", "least_change_taken_as_resolved": "37%"}, "dielectric constant κ": {"bar": "missed, with an error in a change of 23%, against a bar of 15% and 40% for predicting no change", "least_change_taken_as_resolved": "27%"}, "mean bond length": {"bar": "missed, with an error in a change of 2.7% among films, against a bar of 2% and 22% for predicting no change", "least_change_taken_as_resolved": "4%"}, "mean coordination number": {"bar": "missed, with an error in a change of 13% (15% among films), against a bar of 10% and 69% for predicting no change", "least_change_taken_as_resolved": "17%"}}, "failed": {"refractive index": "an error in a change of 76%, against a bar of 3.5% and 18% for predicting no change"}}, "caution": "Some of these results are doubtful; see the notes after them.", "density_g_per_cm3": {"mean": 1.911, "standard_error": 0.0, "cells": 6}, "youngs_modulus_gpa": {"mean": 173.068, "standard_error": 6.489, "cells": 4}, "mean_coordination": {"mean": 5.818, "standard_error": 0.034, "cells": 6}, "mean_bond_length_angstrom": {"mean": 1.751, "standard_error": 0.004, "cells": 6}, "formation_energy_ev_per_atom": {"mean": 0.097, "standard_error": 0.008, "cells": 6}, "pressure_gpa": {"mean": 9.007, "standard_error": 0.557, "cells": 6}, "reuss_lower_bound_on_youngs_modulus_gpa": 151.704, "neighbours": {"B": {"B": {"number": 5.353, "median_distance_angstrom": 1.764}, "C": {"number": 0.208, "median_distance_angstrom": 1.583}, "H": {"number": 0.424, "median_distance_angstrom": 1.182}}, "C": {"B": {"number": 2.106, "median_distance_angstrom": 1.583}, "C": {"number": 0.128, "median_distance_angstrom": 1.503}, "H": {"number": 1.894, "median_distance_angstrom": 1.089}}, "H": {"B": {"number": 0.783, "median_distance_angstrom": 1.182}, "C": {"number": 0.345, "median_distance_angstrom": 1.089}}}, "notes_on_the_results": {"known_limit": "A later test found that the cells of amorphous B₆₁H₃₃C₆ at 1.911 g/cm³ (a packing of 92) have partly unmixed. On average, B is 83% of the atoms in a cell's richer half and 39% in the other, where a random mix would give about 68% and 54%. The means over the cells may therefore depend on their size, and needn't be a uniform film's. ", "remarks": ["Cell 1 gave no response to a field. The electrons didn't reach self-consistency.", "Cell 1 gave no elastic constants. The learned potential, which proposes the ions' moves, kept sliding into other minima.", "Cell 2 gave no response to a field. The electrons didn't reach self-consistency.", "Cell 3 gave no response to a field. Its ε∞ was very uneven or far too large, as a level in the gap can make it, and is left out.", "Cell 6 gave no elastic constants. The learned potential, which proposes the ions' moves, kept sliding into other minima.", "The cells together hold free molecules, which a real film might lose: 3 CH4.", "HSE06's highest filled and lowest empty levels at Γ, which may be a defect's, lie 1.27, 0.97, 0.82, 1.28 eV apart in the cells. It puts the six levels on each side of the gap 0.59 eV further apart, on average, than r²SCAN does."]}, "run_times": ["melt and quenches on learned NEPs in LAMMPS, and an anneal on PET-MAD-S 1.6, 6 runs (129 to 132 atoms): 10,218 to 10,458 s each on 4 vCPUs (AMD EPYC).", "r²SCAN+rVV10 relaxation in VASP, 6 runs (129 to 132 atoms): 537 to 999 s each on 16 vCPUs (AMD EPYC, Intel Xeon).", "r²SCAN response to a field in VASP, with no result, 2 runs: 2,227 to 2,982 s each on 16 vCPUs (AMD EPYC).", "r²SCAN+rVV10 elastic constants in VASP, with no result, 2 runs: 441 to 586 s each on 16 vCPUs (AMD EPYC, Intel Xeon).", "HSE06 levels in VASP, 4 runs (129 to 132 atoms): 34 to 126 s each on 16 vCPUs (AMD EPYC, Intel Xeon).", "r²SCAN optical spectrum in VASP, 4 runs (129 to 132 atoms): 146 to 281 s each on 16 vCPUs (AMD EPYC, Intel Xeon).", "r²SCAN+rVV10 elastic constants in VASP, 4 runs (129 to 132 atoms): 1,118 to 3,792 s each on 16 vCPUs (AMD EPYC).", "r²SCAN response to a field in VASP, 2 runs (129 to 132 atoms): 360 to 1,149 s each on 16 vCPUs (AMD EPYC, Intel Xeon).", "r²SCAN+rVV10 force constants in VASP, 2 runs (129 to 132 atoms): 632 to 667 s each on 16 vCPUs (AMD EPYC)."]}